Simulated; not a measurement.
{"formula": "Sc2Ni2Sn", "space_group": "Immm", "property": "optical response and colour of a metal", "method": {"name": "r²SCAN", "program": "dft", "known_error": "In our tests on 21 metals, its reflectance near 633 nm missed the measured one by 4 percentage points in the median, but by 19 to 28 in copper, TiN and AuAl₂, and in an earlier test by 38 in VN."}, "notes": ["The spectrum is that of independent particles, without local fields or spin–orbit coupling. The free electrons' damping isn't calculated, but taken as 0.1 eV. The transitions between bands are smeared by 0.1 eV, and their lifetimes, which would smooth peaks and dips, are left out.", "A reflectance is a flat surface's at normal incidence, and the colour is that of its mirror reflection in daylight. They and ε are means over polarisations. The film is free-standing and has that mean ε, and the sunlight is AM1.5G. The sphere is far smaller than the wavelength, and a value for a range is a mean over photon energy.", "The lowest plasmon is taken as the first energy at which ε₁ rises through zero with an ε₂ under 2, or under 5 if that zero is sharp. The strongest peak of energy loss can lie far higher. Over 8 eV ε₁ often grazes zero, so the plasmon can be many eV wide, and another zero could have counted. Its energy hasn't been tested against measurement."], "structure": {"cell": {"a": 4.229, "b": 5.337, "c": 7.579}, "sites": [["Sc", "4i", 0, 0, 0.2965], ["Ni", "4g", 0, 0.2821, 0], ["Sn", "2b", 0, 0.5, 0.5]], "relaxed_in": "r²SCAN", "starting_structure": "a calculated one from the Alexandria database"}, "values": {"unscreened_plasma_energy_of_free_electrons_eV": 3.82, "least_unscreened_plasma_energy_over_polarisations_eV": 2.2, "polarisation_of_plasmon_and_onset": "along c", "lowest_plasmon_eV": 14.09, "interband_onset_eV": null, "reflectance_percent": {"450 nm": 50, "550 nm": 52, "633 nm": 52, "650 nm": 52}, "permittivity_at_633_nm": {"ε1": 1.9, "ε2": 21}, "interband_ε2": {"0.5 eV": 39, "0.75 eV": 30, "1 eV": 36, "1.25 eV": 25, "1.5 eV": 19, "2 eV": 20, "3 eV": 13, "5 eV": 8.3}, "colour_CIELAB": {"L*": 77, "a*": -1, "b*": 2, "C*": 2}, "sunlight_absorbed_by_an_opaque_piece_percent": 44, "daylight_through_a_10_nm_film_percent": 24, "width_of_hyperbolic_range_eV": 0.0, "absorption_of_a_small_sphere_in_water_um2_per_um3": {"400 to 700 nm": 16, "700 to 1350 nm": 6.2}, "mean_interband_ε2_from_800_to_2500_nm": 29}, "ground_state": {"method": "r²SCAN", "program": "dft", "energy_above_hull_meV_per_atom": 34, "magnetic_order": "none"}, "notes_on_the_results": {"notes": ["The free electrons' plasma energy is 3.82 eV (4.0 along a, 2.2 along b and 4.8 along c). The plasmon is given for light polarised along c, where the crystal conducts best. That polarisation's ε₁ first rises through zero at 1.59 eV, but with an ε₂ of 15 that is too damped to count as a plasmon. The lowest zero that is sharp, or has little loss, is the plasmon at 14.09 eV.", "Up to 8 eV, the mean ε₂ of the transitions between bands has a local peak of 6.2 at 7.0 eV. For light polarised along c, the ε₂ of the transitions between bands is already over 1 at 0.3 eV, the lowest energy that is looked at, so no onset is given. A clear window, in which it stays under 1 just above the plasmon, is looked for only where the plasmon lies under 5 eV.", "At 633 nm, by axis, ε is 2.4 + 14i along a, 2.0 + 28i along b and 1.3 + 21i along c. Depending on the polarisation, it reflects 45% along a, 58% along b and 53% along c, a contrast of 13 points.", "The absorption of a small sphere of it in water has no strong, clear peak between 0.5 and 5 eV, but rises to 65 μm² per μm³ by 5 eV. The sphere's plasmon needs ε₁ near −3.5 and a small ε₂.", "From 2.02 eV to 3.95 eV, ε₁ is negative for one polarisation and positive for another, and that is the widest of several such stretches. But to count as hyperbolic it has to be larger in size than ε₂ in both, and no such range is 0.05 eV wide. Within that stretch it comes nearest at 3.16 eV, where ε is 2.4 + 11i along a, −3.7 + 13i along b and −0.69 + 13i along c.", "The remaining notes are on the crystal's structure and ground state.", "Another structure of this formula, a measured one (COD 1539766) in space group P4/mbm, lies 21 meV per atom below the crystal."]}, "run_times": {"this_property": ["r²SCAN single point with independent-particle optics (5 atoms, 640 k-points, 320-point k-mesh for the optics, 83 bands, k·p interpolation between the k-points): 80 s on 4 vCPUs (Intel Xeon)."]}}